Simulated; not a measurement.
{"formula": "Ba3LaRu2O9", "space_group": "P6_3/mmc", "property": "a calculation that gave no result", "of": {"calculation": "a slab", "settings": {"faces": 3, "most_electrons": 3000, "hybrid_electrons": 1200, "states": true, "thickness": 12, "hybrid": true}, "face": "(1 0 -1 1)", "cut": "2 of 3"}, "method": {"name": "a slab, for the crystal as relaxed in r²SCAN", "program": "dft"}, "notes": ["The remaining notes are on the crystal's structure and ground state.", "r²SCAN can choose the wrong magnetic order, or give one to a crystal that really has none."], "caution": "The crystal's structure or ground state is in some doubt; see the notes after the results.", "structure": {"cell": {"a": 5.959, "c": 15.134}, "sites": [["Ba", "2b", 0, 0, 0.25], ["Ba", "4f", "1/3", "2/3", 0.1121], ["La", "2a", 0, 0, 0], ["Ru", "4f", "1/3", "2/3", 0.6654], ["O", "6h", 0.5102, 0.0204, 0.25], ["O", "12k", 0.1777, 0.3554, 0.5965]], "relaxed_in": "r²SCAN", "starting_structure": "a calculated one from the Materials Project"}, "ground_state": {"method": "r²SCAN", "program": "dft", "energy_above_hull_meV_per_atom": 0, "magnetic_order": "antiferromagnetic"}, "notes_on_the_results": {"notes": ["The slab of (1 0 -1 1) gave no values. A run needed more time or memory than it was given.", "The remaining notes are on the crystal's structure and ground state.", "Without a U, the gap in r²SCAN of a compound with moments on an open d shell can be several times too narrow.", "The ground state leaves out spin–orbit coupling, which is strong on Ru, and can change or remove the moments, and with them the order and any gap."]}, "run_times": {"this_calculation": ["The learned potential PET-OMat, first guess at the structure, which DFT may not use (60 atoms): 13 s on 4 vCPUs (AMD EPYC).", "The learned potential PET-OMat, screening and relaxations of candidate slabs, 4 runs: from 1.8 min (at most 96 atoms, 1 face) to 15 min (at most 200 atoms, 6 faces) on 16 vCPUs (AMD EPYC), summing to 21 min.", "r²SCAN single point, 4 runs (spin-polarised, cell with vacuum): from 7.9 min (120 atoms, 60 k-points) to 20 min (300 atoms, 6 k-points) on 32 vCPUs, summing to 53 min.", "r²SCAN single point, 15 runs (spin-polarised): from 28 s (60 atoms, 40 k-points) to 8.3 min (180 atoms, 6 k-points, cell with vacuum) on 16 vCPUs (AMD EPYC), summing to 37 min.", "r²SCAN single point, out of memory, 2 runs (300 atoms, 20 k-points, spin-polarised, cell with vacuum): 13 to 19 s each on 16 vCPUs (AMD EPYC).", "r²SCAN relaxation in a fixed cell, 7 runs (spin-polarised, cell with vacuum): from 1.9 min (60 atoms, 8 k-points, 7 steps) to 16 min (180 atoms, 4 k-points, 12 steps) on 16 vCPUs (AMD EPYC), summing to 42 min.", "r²SCAN relaxation in a fixed cell (300 atoms, 4 k-points, spin-polarised, cell with vacuum, 14 steps): 28 min on 32 vCPUs (Intel Xeon).", "r²SCAN single point with band energies (300 atoms, 6 k-points, bands at 14 k-points, spin-polarised, cell with vacuum): 23 min on 32 vCPUs (AMD EPYC).", "r²SCAN single point with band energies, 5 runs (spin-polarised): from 19 s (60 atoms, 8 k-points, bands at 1 k-point) to 9.3 min (120 atoms, 10 k-points, bands at 18 k-points, cell with vacuum) on 16 vCPUs (AMD EPYC), summing to 25 min.", "HSE06 single point with band energies (60 atoms, 6 k-points, bands at 3 k-points, spin-polarised): 3.9 min on 32 vCPUs (Intel Xeon).", "HSE06 single point, 3 runs (60 atoms, 6 k-points, spin-polarised, cell with vacuum): 5.8 to 8.7 min each on 16 vCPUs (AMD EPYC), summing to 22 min.", "Together these used 97 vCPU-hours."]}}